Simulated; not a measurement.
{"formula": "Tl3BiNp2O9", "space_group": "P-3m1", "property": "magnetic ground state among collinear orders", "method": {"name": "r²SCAN", "program": "dft", "known_error": "On compounds of Ce, Yb and the actinides in our tests, it told rightly whether a magnet has a net moment or is an antiferromagnet in 29 of 41, and gave moments to 30 of 43 that have no magnetic order."}, "notes": ["The moments are spins alone, and a site's is that within a sphere whose radius is about 0.4 of its atom's shortest bond.", "A label such as O2 counts that element's sites, in the structure's order.", "The values with spin–orbit coupling rest on a further run, with no atom moved and the spins started along c. All the others leave it out. A small change in an actinide's spin doesn't show that the coupling matters little.", "A partly filled 5f shell has several states in r²SCAN, and a calculation can end in one that is up to 0.1 eV per atom above the lowest, with another gap and another ranking of the magnetic orders.", "The moments on neptunium are the spins alone, without the orbital moment, which opposes the spin and is usually as large or larger. The real moments on neptunium, and their order, may be quite different, or they may vanish.", "The fillings of the 5f orbitals in these states weren't compared, so some of the difference between them may not be a coupling of the spins.", "r²SCAN puts the filled 5f levels of neptunium too high and the empty ones too low, so the real gap may be much wider than r²SCAN's, as it was by 1.5 to 2 eV in our tests of three dioxides.", "With spin–orbit coupling a gap in r²SCAN is usually too narrow, so it needn't be nearer the real one than the gap without."], "caution": "Some of these results are doubtful; see the notes after them.", "structure": {"cell": {"a": 6.125, "c": 7.522}, "sites": [["Tl", "1a", 0, 0, 0], ["Tl", "2d", "1/3", "2/3", 0.3395], ["Bi", "1b", 0, 0, 0.5], ["Np", "2d", "1/3", "2/3", 0.8384], ["O", "3e", 0.5, 0, 0], ["O", "6i", 0.1781, 0.8219, 0.6839]], "relaxed_in": "r²SCAN", "starting_structure": "a calculated one from the Alexandria database"}, "values": {"magnetic_order": "antiferromagnetic", "kind_of_order_is_decided_in_this_method": true, "net_moment_μB_per_formula_unit": 0.0, "site_moments_μB": {"Np": [1.06, -1.06], "O2": [0.04, -0.04]}, "with_spin_orbit": {"sizes_of_spin_moments_μB": {"Np": 0.98}}, "without_it_on_the_same_k_points": {"sizes_of_spin_moments_μB": {"Np": 1.06}}, "list_of_orders": [{"order": "the ground state's order (spins opposed in all of the Np–Np pairs at 4.29 Å and all at 6.20 Å)", "energy_meV_per_magnetic_atom": -21}, {"order": "spins opposed in 2/3 of the Np–Np pairs at 4.29 Å and 1/3 at 6.20 Å", "energy_meV_per_magnetic_atom": -15.5}, {"order": "spins opposed in all of the Np–Np pairs at 4.29 Å and none at 6.20 Å", "energy_meV_per_magnetic_atom": -14.8}, {"order": "spins opposed in 2/3 of the Np–Np pairs at 4.29 Å and 2/3 at 6.20 Å", "energy_meV_per_magnetic_atom": -11.5}, {"order": "parallel spins", "energy_meV_per_magnetic_atom": 0}]}, "ground_state": {"method": "r²SCAN", "program": "dft", "energy_above_hull_meV_per_atom": 34}, "notes_on_the_results": {"notes": ["By their coarse meshes of k-points, the list's energies can be several meV off.", "Spins are opposed in all of the Np–Np pairs at 4.29 Å and in none at 6.12 Å. The spins form alternating (001) layers, 2.4 to 5.1 Å apart. The pairs that O bridges at over 140° are Np–O–Np at 4.29 Å (180°), all opposed.", "This is the lowest state found from nine collinear starts. The list's distances and energies, per Np, are from rougher runs with fewer k-points, on the structure relaxed from parallel spins. With the full k-points, and relaxed only where that promised a gain, this state lies 21 meV per Np below parallel spins. Relaxing this order promised next to no gain, so its structure is the one to which the parallel start relaxed. The list leaves out further states, from −10.3 up."]}}